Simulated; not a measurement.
{"formula": "Ce3Rh2Ge2", "space_group": "Pbcm", "property": "Bader charges", "method": {"name": "r²SCAN, with Bader's analysis of the density", "program": "our DFT code", "known_error": "In our tests on over 100 crystals, our DFT code's and VASP's mean charges of an element differed by 0.01 e in the median, and by about 0.3 e at most, in perchlorates, where our DFT code's match a calculation with all the electrons."}, "notes": ["Sites are numbered by element in the order of the structure's list, and are given only where an element's atoms differ by 0.05 e or more.", "A Bader charge is not an oxidation state: in a salt it's usually smaller, and in an alloy it also counts how the atoms share the space.", "Our own script averages the atoms' charges, and gives any maximum of the density on a bond between two like atoms of a non-metal or metalloid to those atoms.", "Electrons between the atoms, as in an electride, count as an atom's unless the density has a maximum there.", "The remaining notes are on the crystal's structure and ground state.", "r²SCAN leaves the 4f electron of trivalent Ce at the Fermi level, which can make an insulator a metal. A partly filled 4f shell has several states in r²SCAN, and a calculation can end in one that is up to 0.1 eV per atom above the lowest.", "r²SCAN can give a metal moments that are too large, or that the real one lacks, and can choose the wrong order."], "caution": "The crystal's structure or ground state is in some doubt; see the notes after the results.", "values": {"mean_charges_e": {"Ce": 1.3, "Rh": -1.03, "Ge": -0.92}, "charges_of_unlike_sites_e": {"Ce1": 1.34, "Ce2": 1.29, "Ge1": -0.7, "Ge2": -1.14}, "mean_basin_volumes_Å3": {"Ce": 21.6, "Rh": 21.2, "Ge": 23.1}}, "structure": {"cell": {"a": 5.594, "b": 8.173, "c": 13.426}, "sites": [["Ce", "4d", 0.1466, 0.2416, 0.25], ["Ce", "8e", 0.3422, 0.6028, 0.0957], ["Rh", "8e", 0.1139, 0.5429, 0.5927], ["Ge", "4c", 0.1672, 0.25, 0], ["Ge", "4d", 0.3538, 0.8902, 0.25]], "relaxed_in": "r²SCAN", "starting_structure": "a calculated one from the Materials Project"}, "ground_state": {"method": "r²SCAN", "program": "our DFT code", "energy_above_hull_meV_per_atom": 0, "magnetic_order": "antiferromagnetic", "kind_of_order_is_decided_in_this_method": false}, "notes_on_the_results": {"notes": ["The remaining notes are on the crystal's structure and ground state.", "The magnetic order is undecided, since the lowest states are too close to rank with confidence."]}, "run_times": {"this_property": ["Our DFT code, r²SCAN single point with Bader charges, with its SCF unconverged (56 atoms, 72 k-points, spin-polarised): 35 min on 16 vCPUs (AMD EPYC).", "Our DFT code, r²SCAN single point with Bader charges (56 atoms, 72 k-points, spin-polarised): 4.1 h on 32 vCPUs (Intel Xeon).", "Together these used 141 vCPU-hours."]}}